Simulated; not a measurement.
{"formula": "AlWO4", "space_group": "Cmmm", "property": "a calculation that gave no result", "of": {"calculation": "a search for hops corrected in HSE06", "settings": {"ion": "Al", "by": "vacancy", "directions": 1}}, "method": {"name": "a search for hops corrected in HSE06, for the crystal as relaxed in r²SCAN+U (U = 3 eV on W)", "program": "dft"}, "notes": ["The remaining notes are on the crystal's structure and ground state.", "A measured crystal that otherwise matches it is reported with a distortion to a lower symmetry, which the calculated one lacks.", "The gap in r²SCAN+U may be too narrow, but a U on Mo or W can also open a gap in a crystal that is really a metal.", "The magnetic orders were compared without spin–orbit coupling, which is strong on W, and can change which is lowest.", "r²SCAN+U can choose the wrong magnetic order, or give one to a crystal that really has none.", "A U can give moments to a compound with one d electron that really has none, as it does the metal SrVO₃, and VO₂, whose ions really pair."], "caution": "The crystal's structure or ground state is in some doubt; see the notes after the results.", "structure": {"cell": {"a": 6.304, "b": 6.469, "c": 2.96}, "sites": [["Al", "2a", 0, 0, 0], ["W", "2c", 0.5, 0, 0.5], ["O", "4h", 0.1973, 0, 0.5], ["O", "4i", 0, 0.2906, 0]], "relaxed_in": "r²SCAN+U (U = 3 eV on W)", "starting_structure": "a calculated one from the Materials Project"}, "ground_state": {"method": "r²SCAN+U", "program": "dft", "energy_above_hull_meV_per_atom": 7, "magnetic_order": "antiferromagnetic"}, "notes_on_the_results": {"notes": ["No barrier is given for Al by vacancies, since HSE06's vacancy wasn't reached in 10 steps. The search ran in the learned potential PET-OMat, in a supercell of 72 atoms that repeats every 9.0 Å, with the crystal's lattice held. The vacancy is made by removing Al³⁺, against a uniform background charge. A real vacancy may take a lower charge than that. The lattice is r²SCAN+U's, and HSE06's own could give another barrier. Energies are counted from the vacancy's lowest form, and the potential's values, in the same supercell, are in brackets. Those values and all of the potential's other figures below come from structures that the potential relaxed and DFT didn't. The hop calculated in HSE06 is one of 2.96 Å along c, with its saddle at 0.78 eV (2.39). DFT's steps broke off before they had settled the lowest vacancy, so that energy is only the last step's, and is no result. The potential's own energies, on structures that it relaxed and DFT didn't, give 2.31 eV in this supercell. DFT has no energy for the saddle that limits the path, so none of its figures counts as a value. In the supercell the potential has 2.39 eV for the saddle that limits its own easiest path, and on the same structures, with no atom moved, a second potential, MACE-MPA-0, has 2.02 eV.", "The remaining notes are on the crystal's structure and ground state.", "The crystal lies 7 meV per atom above another structure of this formula, a measured one (COD 1544388) in space group C2/m.", "A U works against bonds between atoms of Mo or W, and favours moments in their place: in our tests with r²SCAN, it removed the pairs of MoO₂'s measured structure, and took the real La₂Mo₂O₇ from 9 to 67 meV per atom above the hull. Here such atoms have moments and lie near enough to bond, so those moments, the structure and any gap may be false, and the crystal may seem more stable than it is."]}, "run_times": {"this_calculation": ["HSE06 single point, 22 runs (spin-polarised): from 59 s (12 atoms, 50 k-points) to 8.1 min (71 atoms, 1 k-point, charged cell) on 16 vCPUs (AMD EPYC), summing to 1.9 h.", "r²SCAN+U single point, 13 runs (spin-polarised): from 9 s (12 atoms, 50 k-points) to 2.8 min (71 atoms, 1 k-point, charged cell) on 4 vCPUs (AMD EPYC), summing to 12 min.", "The learned potential PET-OMat, relaxations and nudged elastic bands for a vacancy's hops, then single points of the smaller cell in MACE-MPA-0 (71 atoms, at least 2 paths, minima and saddles relaxed again with 287 atoms): 7.1 min on 16 vCPUs (AMD EPYC).", "The learned potential PET-OMat, finite-difference Hessian to precondition DFT's steps, 2 runs (71 atoms): 49 to 51 s each on 4 vCPUs (AMD EPYC).", "HSE06 single point, with its SCF unconverged (71 atoms, 1 k-point, spin-polarised, charged cell): 4.6 min on 16 vCPUs (AMD EPYC).", "Together these used 34 vCPU-hours."]}}